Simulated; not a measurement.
{"formula": "Y3CuSiS7", "space_group": "P6_3", "property": "orbital make-up of the electronic states", "method": {"name": "r²SCAN, with Löwdin's projections of the states", "program": "our DFT code", "known_error": "In our tests on 61 crystals, our DFT code and VASP agreed within 0.05 eV on a centre and 1 point on a share nine times in ten, but another choice of orbitals often changes a share by 10 to 60% of itself, and typically moves a centre by 0.1 eV, or by 0.3 for an early metal's d and 0.7 for a metal's p."}, "notes": ["Our DFT code projects the states on free atoms' orbitals, made orthogonal by Löwdin's method, and our own script averages over energy, so counts and shares are approximate.", "A shell's centre is the mean energy of the middle 80% of its filled states, over all its element's atoms, and its marks are the means around their 10% and 90% points. Its count includes its share of the bonds, so a formally empty shell has one too.", "Energies are from the valence-band top, and states are counted down to −12 eV, or −17 for Y 4d, Si 3p and S 3p. A shell may have gaps between its marks, so its centre is a mean and needn't be a level. Weight in a distant band can pull a mark far out, and the centre too.", "The shares of the highest filled and the lowest empty state are means over any states that are degenerate with them. Those within 0.3 eV can differ, since a flatter band nearby can outweigh that state.", "The rest of the states lies in shells that aren't named, such as most elements' outer s, or in no orbital, as between the atoms. Most metals' empty p shells aren't projected on, so their neighbours' counts and shares take in part of that weight.", "The d shell of Y is wide enough to take in part of the neighbours' states, so its weight in the filled states can be too high.", "The remaining notes are on the crystal's structure and ground state.", "r²SCAN puts Cu's and Ag's filled d levels too high, so such a compound's gap is typically 0.6 to 1.1 eV too narrow, and can close."], "values": {"filled_shells": {"Y 4d": {"electrons_per_atom": 1.8, "centre_eV": null, "lower_mark_eV": null, "upper_mark_eV": -0.9}, "Cu 3d": {"electrons_per_atom": 9.7, "centre_eV": -1.78, "lower_mark_eV": -3.5, "upper_mark_eV": -0.4}, "Si 3p": {"electrons_per_atom": 2.2, "centre_eV": null, "lower_mark_eV": null, "upper_mark_eV": -3.0}, "S 3p": {"electrons_per_atom": 4.7, "centre_eV": -2.79, "lower_mark_eV": -5.0, "upper_mark_eV": -0.9}}, "shares_within_0.3_eV_of_the_valence_band_top_percent": {"S 3p": 58, "Cu 3d": 32, "Y 4d": 7, "the rest": 3}, "shares_within_0.3_eV_of_the_conduction_band_bottom_percent": {"Y 4d": 80, "S 3p": 5, "Si 3p": 2, "the rest": 12}, "shares_of_the_highest_filled_state_percent": {"S 3p": 65, "Cu 3d": 28, "Y 4d": 5, "the rest": 3}, "shares_of_the_lowest_empty_state_percent": {"Y 4d": 81, "S 3p": 3, "Si 3p": 3, "the rest": 13}}, "structure": {"cell": {"a": 9.887, "c": 5.704}, "sites": [["Y", "6c", 0.1291, 0.3574, 0], ["Cu", "2a", 0, 0, 0.4558], ["Si", "2b", "1/3", "2/3", 0.5892], ["S", "2b", "1/3", "2/3", 0.2209], ["S", "6c", 0.0941, 0.2565, 0.4713], ["S", "6c", 0.1072, 0.5835, 0.7375]], "relaxed_in": "r²SCAN", "starting_structure": "a calculated one from the Materials Project"}, "ground_state": {"method": "r²SCAN", "program": "our DFT code", "energy_above_hull_meV_per_atom": 0, "magnetic_order": "none"}, "notes_on_the_results": {"notes": ["Part of Y 4d lies far down, among the s bands, which pull its lower mark down to −12.0 eV, and can pull its centre too, which comes out at −3.73 eV, so neither is given as a value.", "Part of Si 3p lies far down, among the s bands, which pull its lower mark down to −13.0 eV, and can pull its centre too, which comes out at −7.37 eV, so neither is given as a value."]}, "run_times": {"this_property": ["Our DFT code, r²SCAN single point with density of states (24 atoms, 45 k-points, 490-point k-mesh for the density of states): 48 s on 16 vCPUs (AMD EPYC)."]}}